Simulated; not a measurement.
{"compound": "Tb(C5H4SiMe3)3", "formula": "C24H39Si3Tb", "g_per_mol": 570.8, "ligands_with_charges_guessed_from_their_bond_lengths": {"C5H4SiMe3": "C[Si](C)(C)c1cc[cH-]c1, bound by 5 C"}, "crystal": "The start is a measured structure (at 88 K, Matthew R. MacDonald et al., 2013, doi:10.1021/ja403753j; COD 4120020). As it's used here, it's in Pbca and is made of molecules, with 8 C24H39Si3Tb in a primitive cell.", "method": "Plane-wave PAW DFT in VASP 6.6.1, at 520 eV, without spin–orbit coupling. rev-vdW-DF2 relaxed the crystal, with its cell and in its starting symmetry unless a mode at Γ proved clearly unstable, and the free molecule. r²SCAN-D4, r²SCAN+rVV10 and, in all but the dearest crystals, PBE0-D4 are single points on those structures. The compound is taken to stay this crystal and to evaporate whole: melting, other crystal forms, the loss of a ligand and decomposition weren't calculated, so a value doesn't show that it can be sublimed. Each molecule is in a cube that keeps it over 9 Å from its images, with a dipole correction. The crystal's k-mesh is 2×1×1 for its energies, in a primitive cell of 8.2×22.0×28.7 Å, and repeats over at least 10.5 Å for its relaxation. PBE0's exact exchange is cut off at 7 Å in both phases. No larger or smaller molecule was tried in the vapour. Its vibrations weren't calculated, so it has no vapour pressure, and the crystal's stability is untested.", "known_errors": ["In a check against measurements, rev-vdW-DF2 met our marks for enthalpies and temperatures, but missed our mark for changes between like compounds. They're mostly halides, carbonyls, cyclopentadienyls and β-diketonates, with no amide or alkoxide. Some vibrations, single points and gases' shapes were redone after its first scores.", "On 69 measured crystals the enthalpy's mean error was 13% in rev-vdW-DF2, 13% in r²SCAN-D4, 19% in r²SCAN+rVV10 and 11% in PBE0-D4, with biases of +8%, +3%, +17% and +3%. Part of that is the measurements', as two of one compound differ by 13% on average, in the 39 that have several. In rev-vdW-DF2 the change between 92 like pairs was off by 14 kJ/mol (81% of its mean size), with the right sign in 40 of the 53 changes of 10 kJ/mol or more.", "On 29, the kelvins at which a measured pressure is reached were off by 8%, 12%, 8% and 12%, in that order of methods, and the pressures by a mean 1.0, 1.6, 1.0 and 1.7 powers of ten. For the 16 metal-organics, hypothetical packings included, log10 of the calculated pressure over the measured one averaged +1.2, +1.9, +0.1 and +2.4, and 9 M(acac)3's entropies of sublimation were 12 to 20% too high, which r²SCAN+rVV10's high enthalpies offset.", "Hypothetical packings were off by 24% in 25 enthalpies and 15% in 6 temperatures, in rev-vdW-DF2. The worst temperature, ZrBr4's, was off by -44%.", "A second DFT program, our DFT code, repeated 44 early crystals' static energies on the same structures. It differed by a mean 1.5% in r²SCAN+rVV10, but was always lower in rev-vdW-DF2: by 4 to 7% for compounds with carbon, and by up to 18% for halides.", "In small crystals, 680 eV (six tested) or finer grids (five) moved the static energies by 0.6% at most. Another 3 Å on the least vacuum and the mesh's least repeat (eleven) moved them by up to 0.3%, or 2% in SbI3. A larger cell for the vibrations moved six crystals' entropies by up to 1.6%, and their lowest optical modes by up to 7%, but in 39 whose first cell had forces of over 0.04 eV/Å it moved the entropy by up to 6%, and in 17 of those a low mode by 10 to 58%. ", "For a random 30 early molecules of over 35 atoms, a longer search of the gas's shapes, from another seed, gained at most 0.6 kJ/mol (0.3% of the static energy). "], "spin": {"net_unpaired_electrons": "0", "about": "No other spin of the crystal's own molecule was calculated. The 4f shell of Tb is held in the core, and isn't counted."}, "sublimation": [{"change": "Tb(C5H4SiMe3)3, crystal → Tb(C5H4SiMe3)3, gas", "static_energy_kJ_per_mol": {"rev-vdW-DF2": 156.6, "r²SCAN-D4": 132.7, "r²SCAN+rVV10": 154.6, "PBE0-D4": 133.7, "range": "23.9 kJ/mol, 17% of their mean size"}, "enthalpy_at_298_K_kJ_per_mol_guessed_as_2RT_less": {"rev-vdW-DF2": 151.6, "r²SCAN-D4": 127.8, "r²SCAN+rVV10": 149.7, "PBE0-D4": 128.7, "range": "23.8 kJ/mol, 17% of their mean size"}}], "parts_of_the_first_static_energy_kJ_per_mol": {"parting_the_rigid_molecules_in_rev-vdW-DF2": 165.3, "their_relaxing_in_the_gas_in_rev-vdW-DF2": -8.7, "the_D4_term_of_r²SCAN-D4": 96.7, "the_D4_term_of_PBE0-D4": 154.7}, "in_rev-vdW-DF2": {"mean_bonds_Å": {"measured": {"Tb–C": 2.706}, "relaxed_crystal": {"Tb–C": 2.698}, "gas": {"Tb–C": 2.699}}, "crystal": {"density_g_per_cm3": 1.473, "short_contacts_between_molecules_Å": {"C···H": 2.69, "H···H": 2.18, "C···C": 3.46}, "space_group": "Pbca", "hall_symbol": "-P 2ac 2ab", "cell_Å_and_degrees": [8.158, 21.976, 28.708, 90.0, 90.0, 90.0], "fractional_sites": "Tb 0.0728 0.2681 0.1247; Si 0.2173 0.3997 0.0269; Si 0.2364 0.1128 0.1800; Si 0.7658 0.4105 0.1488; C 0.2297 0.4570 0.0756; C 0.4065 0.4106 0.9899; C 0.0327 0.4113 0.9885; C 0.4341 0.0967 0.1487; C 0.2398 0.0718 0.2378; C 0.0580 0.0831 0.1450; C 0.5728 0.4174 0.1844; C 0.9395 0.4341 0.1883; C 0.7525 0.4625 0.0968; C 0.2096 0.2149 0.0501; C 0.3441 0.2327 0.0787; C 0.2386 0.2995 0.2018; C 0.0789 0.2834 0.2178; C 0.7660 0.2247 0.1270; C 0.7916 0.2451 0.0804; C 0.1378 0.2685 0.0317; C 0.3510 0.2967 0.0791; C 0.3173 0.2458 0.1864; C 0.0587 0.2204 0.2111; C 0.7583 0.2766 0.1561; C 0.8026 0.3091 0.0813; C 0.2221 0.3202 0.0499; C 0.2055 0.1959 0.1906; C 0.7850 0.3299 0.1285; H 0.1227 0.4556 0.0989; H 0.2404 0.5038 0.0619; H 0.3397 0.4482 0.0969; H 0.4015 0.3816 0.9585; H 0.4187 0.4582 0.9783; H 0.5177 0.3981 0.0096; H 0.0251 0.3739 0.9630; H 0.0438 0.4542 0.9690; H 0.9159 0.4125 0.0078; H 0.5381 0.1201 0.1654; H 0.4298 0.1105 0.1119; H 0.4595 0.0475 0.1493; H 0.1265 0.0804 0.2577; H 0.3437 0.0871 0.2594; H 0.2517 0.0222 0.2328; H 0.0669 0.0334 0.1401; H 0.0538 0.1038 0.1100; H 0.9401 0.0926 0.1623; H 0.5613 0.4629 0.2002; H 0.5749 0.3835 0.2127; H 0.4627 0.4088 0.1631; H 0.9281 0.4827 0.1973; H 0.9338 0.4086 0.2212; H 0.0624 0.4269 0.1732; H 0.7396 0.5103 0.1080; H 0.6451 0.4512 0.0752; H 0.8619 0.4596 0.0745; H 0.1728 0.1684 0.0421; H 0.4275 0.2027 0.0972; H 0.2921 0.3450 0.2026; H 0.9878 0.3138 0.2327; H 0.7508 0.1775 0.1379; H 0.7983 0.2167 0.0493; H 0.0346 0.2697 0.0075; H 0.4435 0.3235 0.0974; H 0.4416 0.2434 0.1727; H 0.9488 0.1947 0.2201; H 0.7384 0.2758 0.1937; H 0.8206 0.3380 0.0509"}, "gas": {"Tb(C5H4SiMe3)3": {"search": "The learned potential OrbMol-v2 relaxed 32 shaken starts, with any groups turned, and no other isomer tried. DFT relaxed the shape that it has in the crystal's start, and the potential's lowest. They ended within 0.3 kJ/mol.", "ligand_atoms_at_bonding_distance": "Tb has 15 C", "dipole_D": 0.41, "structure_Å": "Tb -0.242 -0.125 -0.217; Si 3.123 1.735 -1.080; Si -2.273 -3.408 -1.287; Si 0.334 2.218 3.279; C 3.424 0.937 0.608; C 4.627 1.409 -2.161; C 2.850 3.588 -0.915; C -1.470 -4.411 -2.662; C -3.401 -4.514 -0.265; C -3.326 -2.035 -2.044; C -0.858 2.953 4.538; C 1.246 0.792 4.110; C 1.558 3.553 2.766; C -0.459 0.607 -2.812; C 0.232 -0.639 -2.814; C 1.124 -2.234 0.761; C 0.125 -1.926 1.733; C -2.558 0.847 0.709; C -2.001 1.883 -0.095; C 0.398 1.577 -2.246; C 1.499 -0.429 -2.229; C 0.471 -2.747 -0.381; C -1.130 -2.235 1.170; C -1.772 0.739 1.879; C -0.862 2.381 0.575; C 1.614 0.947 -1.844; C -0.941 -2.724 -0.166; C -0.691 1.668 1.810; H 2.526 0.970 1.249; H 4.235 1.438 1.163; H 3.709 -0.121 0.487; H 5.541 1.831 -1.712; H 4.789 0.328 -2.299; H 4.499 1.857 -3.158; H 2.709 4.045 -1.907; H 3.720 4.074 -0.444; H 1.967 3.828 -0.304; H -0.806 -3.799 -3.294; H -2.237 -4.850 -3.319; H -0.869 -5.235 -2.247; H -3.878 -3.949 0.553; H -2.835 -5.342 0.190; H -4.203 -4.947 -0.884; H -2.732 -1.355 -2.675; H -3.816 -1.429 -1.264; H -4.122 -2.463 -2.675; H -0.324 3.318 5.431; H -1.596 2.204 4.867; H -1.415 3.798 4.103; H 1.807 1.164 4.983; H 0.541 0.029 4.477; H 1.965 0.295 3.440; H 2.325 3.188 2.067; H 2.079 3.941 3.657; H 1.042 4.403 2.290; H -1.455 0.788 -3.218; H -0.145 -1.577 -3.215; H 2.201 -2.139 0.900; H 0.307 -1.543 2.735; H -3.458 0.274 0.483; H -2.388 2.227 -1.053; H 0.157 2.629 -2.109; H 2.268 -1.188 -2.089; H 0.962 -3.084 -1.292; H -2.093 -2.126 1.667; H -1.957 0.049 2.701; H -0.227 3.194 0.227"}}}, "run_times": ["r²SCAN single point on a molecule, to choose its spin, in VASP (67 atoms): 302 s on 32 vCPUs (AMD EPYC).", "rev-vdW-DF2 relaxation of a crystal and its cell in VASP, 3 runs (536 atoms): 7,837 to 11,399 s each on 32 vCPUs (AMD EPYC, Intel Xeon).", "single points on a crystal, up to r²SCAN+rVV10, in VASP (536 atoms): 5,221 s on 32 vCPUs (Intel Xeon).", "single points on a crystal, up to PBE0, in VASP (536 atoms): 28,966 s on 32 vCPUs (Intel Xeon).", "rev-vdW-DF2 single point on a molecule in its crystal's shape, in VASP (67 atoms): 137 s on 32 vCPUs (AMD EPYC).", "a search of a molecule's shapes, with the learned potential OrbMol-v2 (67 atoms): 468 s on 8 vCPUs (AMD EPYC).", "rev-vdW-DF2 relaxation of a molecule in VASP, 2 runs (67 atoms): 792 to 3,245 s each on 32 vCPUs (AMD EPYC).", "single points on a molecule, up to r²SCAN+rVV10, in VASP (67 atoms): 505 s on 32 vCPUs (AMD EPYC).", "single points on a molecule, up to PBE0, in VASP (67 atoms): 896 s on 32 vCPUs (AMD EPYC)."]}